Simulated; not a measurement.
{"layers_of": "AlF", "formula": "AlF", "series": "Only the coverage changes.", "face": "Mo(110)", "about": "Part of a network of reactions for the thermal atomic layer deposition of Mo on itself. The slab was cut from the crystal at rev-vdW-DF2's lattice (a = 3.149 Å), and is 6.7 Å thick, with its lowest 50% of atoms held. In rev-vdW-DF2's tests of this slab with Cl, CO and an adatom, a finer k-mesh than the energies' moved an energy of adsorption by up to 0.03 eV (1.5%), a wider cell (where the site was the same) by 0.02 eV (0.8%), and more held layers by 0.02 eV (0.9%), where the percentages are of those energies' mean size. ", "method": "Plane-wave PAW DFT in our DFT code. rev-vdW-DF2 made the structures and vibrations, from starts that learned potentials proposed, and r²SCAN+rVV10, optB88-vdW and RPBE are single points on those structures. optB88-vdW is close kin to rev-vdW-DF2, so their agreement shows little. RPBE has no dispersion, so it binds large fragments too weakly, to the slab and to each other. A star marks what is adsorbed. Energies are electronic, with no zero-point energy unless they say so. PET-MAD ran with D3 dispersion. The slab is Mo64, with its lowest 32 atoms held, in a cell of 1.12 nm² by 22.5 Å, with a dipole correction. Its k-mesh is 2×2 shifted for structures and 3×3 for energies, which are extrapolated from a Gaussian smearing of 0.2 eV. Each energy had a search for lower electronic states. rev-vdW-DF2's also tested for a magnet, and the other methods have spin only where it found one. Each layer is the lowest that was found with every copy whole and touching the slab, and with no atom of the slab over about 1.8 Å from its site. It has to repeat with the cell, so an order that doesn't fit is missed. Copies may not come within bonding distance, of about 1.25 single bonds, except by metal, Si or B atoms, or as bare P. Nothing here tests a layer against breaking up, or against a compound of the film.", "known_errors": ["Against 9 binding energies of H, O and small molecules on Ru, Rh and Ir, derived from measurements, the mean absolute error was 0.33 eV (29% of the mean size) in rev-vdW-DF2, 0.49 (43%) in r²SCAN+rVV10, 0.33 (29%) in optB88-vdW and 0.29 (25%) in RPBE. In rev-vdW-DF2, all of them were too strong. RPBE's error is mostly that of NH₃ and two alkanes, which it binds too weakly or not at all. In rev-vdW-DF2, 7 differences between them of over 0.2 eV (0.61 on average) were 25% off, and 100% had the right sign. So rev-vdW-DF2 missed our pass mark (0.2 eV and 25%, with differences under 50% off and 85% right in sign). Trends between faces are barely tested. No measured case had a halogen, a precursor or a large ligand, or was on Mo or a compound.", "Against the 7 densest layers seen in vacuum on Ru and Rh, the mean absolute error was 0.10 of a layer (17% of the mean size) in rev-vdW-DF2, 0.14 (23%) in r²SCAN+rVV10, 0.10 (17%) in optB88-vdW and 0.08 (14%) in RPBE. Ours end where one more molecule binds by under 30 kT, partly at assumed temperatures, and Cl's and Br's were 56% and 31% too dense in rev-vdW-DF2, though slow sticking may limit the measured ones. Against 2 measured falls of binding with coverage on Ru, the mean absolute error was 0.18 eV (41% of the mean size) in rev-vdW-DF2, 0.15 (34%) in r²SCAN+rVV10, 0.18 (40%) in optB88-vdW and 0.07 (16%) in RPBE. So rev-vdW-DF2 met our pass mark (20% in the layers, and 0.2 eV and 50% in the falls). No measured case was of a large ligand, or on Mo or a compound.", "For 42 random fragments and faces, a search twice as long from another seed differed by 0.010 eV a copy on average over 216 counts (4% of their mean change with coverage), and 0.24 at worst, where no atom of the slab had moved by over 0.8 Å. Where one had, it was 0.037 eV a copy on average over 69 counts (11% of their mean change with coverage), and 0.23 at worst.", "In 54 random cases with no spin in the narrower cells, VASP's r²SCAN+rVV10 gave the changes in a copy's mean energy with coverage within 0.011 eV of this program's on average (2.4% of their mean size), and 0.05 eV at worst."], "search": "At each count the learned potential PET-MAD began 64 to 128 relaxations, of ordered and random arrangements and of changes to the lowest. Another learned potential also ranked the lowest, with short anneals. DFT relaxed up to 4 of each count, and a lower one may exist.", "reaction": "AlF(g) → AlF*", "how_to_read": "A further copy's energy is the mean for those added since the row before. Structures have z from the clean slab's highest atom. Only the last listed copy vibrates, with everything else still, and it needn't be a typical one.", "clean_face_in_rev-vdW-DF2": {"sides_Å": [[10.91, 0.0], [-3.64, 10.28]], "repeats_of_its_smallest_cell": 16, "work_function_eV": 4.84, "highest_atoms_Å": "Mo 0.00 0.00 -2.14; Mo -0.91 2.57 -2.14; Mo -1.82 5.14 -2.14; Mo -2.73 7.71 -2.14; Mo 2.73 0.00 -2.14; Mo 1.82 2.57 -2.14; Mo 0.91 5.14 -2.14; Mo 0.00 7.71 -2.14; Mo 5.45 0.00 -2.14; Mo 4.54 2.57 -2.14; Mo 3.64 5.14 -2.14; Mo 2.73 7.71 -2.14; Mo 8.18 0.00 -2.14; Mo 7.27 2.57 -2.14; Mo 6.36 5.14 -2.14; Mo 5.45 7.71 -2.14; Mo 0.91 1.28 0.00; Mo 0.00 3.86 0.00; Mo -0.91 6.43 0.00; Mo -1.82 9.00 0.00; Mo 3.64 1.29 0.00; Mo 2.73 3.86 0.00; Mo 1.82 6.43 0.00; Mo 0.91 9.00 0.00; Mo 6.36 1.29 0.00; Mo 5.45 3.86 0.00; Mo 4.54 6.43 0.00; Mo 3.64 9.00 0.00; Mo 9.09 1.29 0.00; Mo 8.18 3.86 0.00; Mo 7.27 6.43 0.00; Mo 6.36 9.00 0.00"}, "layers": [{"copies": 1, "per_nm²": 0.9, "each_further_copy_eV": {"rev-vdW-DF2": -2.54, "r²SCAN+rVV10": -3.03, "optB88-vdW": -2.48, "RPBE": -2.29, "range": "0.74 eV, 29% of their mean size (0.55 eV without RPBE)", "signs": "agree"}, "in_rev-vdW-DF2": {"copies_by_their_bonds": {"Al to 4 Mo": 1}, "bonds_to_the_slab_Å": {"Al–Mo": "2.63 to 2.98"}, "mean_bader_charge_e": 0.32, "work_function_eV": 5.38, "largest_move_of_a_slab_atom_Å": 0.06, "the_last_copy's_wavenumbers_cm-1": "59 79 122 155 215 810", "structure_Å": "Al 0.91 5.14 2.07; F 0.90 5.13 3.73"}}, {"copies": 4, "per_nm²": 3.6, "each_further_copy_eV": {"rev-vdW-DF2": -3.0, "r²SCAN+rVV10": -3.65, "optB88-vdW": -2.91, "RPBE": -2.59, "range": "1.06 eV, 35% of their mean size (0.74 eV without RPBE)", "signs": "agree"}, "mean_of_all_copies_eV": {"rev-vdW-DF2": -2.88, "r²SCAN+rVV10": -3.49, "optB88-vdW": -2.8, "RPBE": -2.52}, "in_rev-vdW-DF2": {"copies_by_their_bonds": {"Al to 4 Mo": 4}, "bonds_to_the_slab_Å": {"Al–Mo": "2.64 to 3.01"}, "to_the_nearest_other_copy_Å": "1.86", "contacts_of_bonding_length_between_copies": {"Al–F": 4, "Al–Al": 4}, "mean_bader_charge_e": 0.42, "work_function_eV": 4.78, "largest_move_of_a_slab_atom_Å": 0.11, "the_last_copy's_wavenumbers_cm-1": "104 146 230 334 386 496", "structure_Å": "Al 8.19 7.70 2.12; F 9.55 7.70 3.38; Al 5.46 7.70 2.12; F 6.82 7.70 3.38; Al 2.73 7.70 2.12; F 4.10 7.70 3.38; Al 0.01 7.70 2.12; F 1.37 7.70 3.38"}}, {"copies": 6, "per_nm²": 5.3, "each_further_copy_eV": {"rev-vdW-DF2": -2.84, "r²SCAN+rVV10": -3.43, "optB88-vdW": -2.76, "RPBE": -2.45, "range": "0.98 eV, 34% of their mean size (0.67 eV without RPBE)", "signs": "agree"}, "mean_of_all_copies_eV": {"rev-vdW-DF2": -2.87, "r²SCAN+rVV10": -3.47, "optB88-vdW": -2.79, "RPBE": -2.5}, "in_rev-vdW-DF2": {"copies_by_their_bonds": {"Al to 4 Mo": 6}, "bonds_to_the_slab_Å": {"Al–Mo": "2.52 to 3.27"}, "to_the_nearest_other_copy_Å": "1.84 to 2.94", "contacts_of_bonding_length_between_copies": {"Al–Al": 7, "Al–F": 5}, "mean_bader_charge_e": 0.42, "work_function_eV": 5.16, "largest_move_of_a_slab_atom_Å": 0.15, "the_last_copy's_wavenumbers_cm-1": "66 95 157 211 227 773", "structure_Å": "Al 5.25 -0.16 2.04; F 6.38 -0.34 3.43; Al 4.35 10.18 2.38; F 5.24 8.96 3.43; Al 5.56 7.70 2.12; F 5.88 6.34 3.37; Al 7.62 2.63 2.15; F 8.29 1.42 3.37; Al 6.43 5.08 2.15; F 7.20 3.93 3.39; Al 4.43 2.67 2.11; F 4.43 2.67 3.79"}}, {"copies": 8, "per_nm²": 7.1, "each_further_copy_eV": {"rev-vdW-DF2": -3.19, "r²SCAN+rVV10": -3.86, "optB88-vdW": -3.06, "RPBE": -2.75, "range": "1.11 eV, 35% of their mean size (0.80 eV without RPBE)", "signs": "agree"}, "mean_of_all_copies_eV": {"rev-vdW-DF2": -2.95, "r²SCAN+rVV10": -3.57, "optB88-vdW": -2.86, "RPBE": -2.56}, "in_rev-vdW-DF2": {"copies_by_their_bonds": {"Al to 4 Mo": 8}, "bonds_to_the_slab_Å": {"Al–Mo": "2.65 to 3.25"}, "to_the_nearest_other_copy_Å": "1.85 to 1.88", "contacts_of_bonding_length_between_copies": {"Al–F": 8, "Al–Al": 8}, "mean_bader_charge_e": 0.42, "work_function_eV": 4.8, "largest_move_of_a_slab_atom_Å": 0.11, "the_last_copy's_wavenumbers_cm-1": "116 166 234 321 367 503", "structure_Å": "Al -2.53 7.48 2.16; F -1.15 7.41 3.43; Al 5.65 7.47 2.16; F 7.03 7.41 3.43; Al 2.92 7.48 2.16; F 4.30 7.40 3.43; Al 0.20 7.47 2.16; F 1.58 7.41 3.43; Al 10.71 0.24 2.16; F 12.06 0.31 3.43; Al 2.53 0.24 2.16; F 3.88 0.31 3.43; Al 1.62 10.53 2.16; F 2.97 10.59 3.43; Al 7.99 0.24 2.16; F 9.33 0.31 3.43"}}, {"copies": 10, "per_nm²": 8.9, "each_further_copy_eV": {"rev-vdW-DF2": -2.9, "r²SCAN+rVV10": -3.45, "optB88-vdW": -2.86, "RPBE": -2.39, "range": "1.06 eV, 37% of their mean size (0.59 eV without RPBE)", "signs": "agree"}, "mean_of_all_copies_eV": {"rev-vdW-DF2": -2.94, "r²SCAN+rVV10": -3.54, "optB88-vdW": -2.86, "RPBE": -2.53}, "in_rev-vdW-DF2": {"copies_by_their_bonds": {"Al to 4 Mo": 9, "Al to 3 Mo": 1}, "bonds_to_the_slab_Å": {"Al–Mo": "2.52 to 3.21"}, "to_the_nearest_other_copy_Å": "1.83 to 1.93", "contacts_of_bonding_length_between_copies": {"Al–Al": 15, "Al–F": 10}, "mean_bader_charge_e": 0.36, "work_function_eV": 4.77, "largest_move_of_a_slab_atom_Å": 0.29, "the_last_copy_is_bonded": "Al to 4 Mo", "the_last_copy's_wavenumbers_cm-1": "142 169 213 324 397 473", "structure_Å": "Al 6.48 5.24 2.21; F 7.36 4.09 3.35; Al 7.33 2.55 2.17; F 6.05 1.90 3.30; Al 0.80 5.04 2.34; F 2.36 4.94 3.40; Al -0.94 10.58 2.34; F -0.21 9.19 3.38; Al -0.14 -0.05 2.18; F 1.17 0.54 3.37; Al -0.75 2.79 2.09; F -0.08 3.77 3.48; Al 0.02 7.82 2.17; F 0.23 6.48 3.41; Al 7.91 7.62 2.08; F 7.07 8.70 3.33; Al 4.59 2.27 2.15; F 3.51 1.59 3.44; Al 3.66 5.26 2.15; F 5.04 5.56 3.37"}}, {"copies": 12, "per_nm²": 10.7, "each_further_copy_eV": {"rev-vdW-DF2": -3.11, "r²SCAN+rVV10": -3.8, "optB88-vdW": -2.99, "RPBE": -2.65, "range": "1.15 eV, 37% of their mean size (0.81 eV without RPBE)", "signs": "agree"}, "mean_of_all_copies_eV": {"rev-vdW-DF2": -2.97, "r²SCAN+rVV10": -3.59, "optB88-vdW": -2.88, "RPBE": -2.55}, "in_rev-vdW-DF2": {"copies_by_their_bonds": {"Al to 4 Mo": 12}, "bonds_to_the_slab_Å": {"Al–Mo": "2.50 to 3.21"}, "to_the_nearest_other_copy_Å": "1.85 to 1.93", "contacts_of_bonding_length_between_copies": {"Al–F": 12, "Al–Al": 20}, "mean_bader_charge_e": 0.39, "work_function_eV": 4.91, "largest_move_of_a_slab_atom_Å": 0.19, "the_last_copy's_wavenumbers_cm-1": "158 218 221 338 377 490", "structure_Å": "Al 6.49 5.32 2.36; F 7.15 3.93 3.43; Al 7.27 2.57 2.18; F 7.40 1.21 3.43; Al 0.78 4.96 2.36; F 2.31 4.81 3.43; Al -0.78 10.47 2.36; F -0.12 9.07 3.43; Al 0.00 0.00 2.18; F 1.32 0.33 3.43; Al -0.76 2.78 2.04; F -0.12 3.68 3.48; Al 4.41 10.10 2.36; F 5.95 9.95 3.43; Al 2.87 7.92 2.04; F 3.51 8.82 3.48; Al 0.00 7.71 2.18; F 0.12 6.35 3.43; Al 8.04 7.51 2.04; F 7.40 6.61 3.48; Al 4.40 2.36 2.04; F 3.76 1.47 3.48; Al 3.64 5.14 2.18; F 4.96 5.48 3.43"}}, {"copies": 13, "per_nm²": 11.6, "each_further_copy_eV": {"rev-vdW-DF2": -1.53, "r²SCAN+rVV10": -2.34, "optB88-vdW": -1.34, "RPBE": -1.0, "range": "1.34 eV, 86% of their mean size (1.00 eV without RPBE)", "signs": "agree"}, "mean_of_all_copies_eV": {"rev-vdW-DF2": -2.85, "r²SCAN+rVV10": -3.49, "optB88-vdW": -2.76, "RPBE": -2.43}, "in_rev-vdW-DF2": {"copies_by_their_bonds": {"Al to 4 Mo": 13}, "bonds_to_the_slab_Å": {"Al–Mo": "2.49 to 3.29"}, "to_the_nearest_other_copy_Å": "1.82 to 2.74", "contacts_of_bonding_length_between_copies": {"Al–F": 12, "Al–Al": 25}, "mean_bader_charge_e": 0.4, "work_function_eV": 5.23, "largest_move_of_a_slab_atom_Å": 0.2, "the_last_copy's_wavenumbers_cm-1": "180 227 251 267 287 544", "structure_Å": "Al 9.03 5.20 2.25; F 9.57 3.84 3.45; Al 9.94 2.53 2.18; F 10.19 1.21 3.44; Al 3.73 5.01 2.22; F 5.11 4.67 3.41; Al 2.04 10.35 2.34; F 2.76 8.97 3.40; Al 2.72 0.22 2.39; F 4.22 0.08 3.45; Al 1.94 2.79 2.20; F 2.44 1.77 3.53; Al 7.14 10.08 2.35; F 8.64 9.75 3.40; Al 5.61 7.92 2.02; F 6.16 8.82 3.47; Al 2.74 7.62 2.18; F 3.10 6.29 3.45; Al 10.65 7.69 2.17; F 10.81 7.55 3.85; Al 7.10 2.33 2.01; F 6.55 1.39 3.45; Al 6.38 5.13 2.14; F 7.65 5.58 3.43; Al 0.87 5.20 2.03; F 1.30 4.17 3.47"}}, {"copies": 14, "per_nm²": 12.5, "each_further_copy_eV": {"rev-vdW-DF2": -2.26, "r²SCAN+rVV10": -3.07, "optB88-vdW": -2.04, "RPBE": -1.76, "range": "1.31 eV, 57% of their mean size (1.03 eV without RPBE)", "signs": "agree"}, "mean_of_all_copies_eV": {"rev-vdW-DF2": -2.81, "r²SCAN+rVV10": -3.46, "optB88-vdW": -2.71, "RPBE": -2.38}, "in_rev-vdW-DF2": {"copies_by_their_bonds": {"Al to 4 Mo": 10, "Al to 3 Mo": 4}, "bonds_to_the_slab_Å": {"Al–Mo": "2.56 to 3.16"}, "to_the_nearest_other_copy_Å": "1.85 to 2.66", "contacts_of_bonding_length_between_copies": {"Al–Al": 32, "Al–F": 12}, "mean_bader_charge_e": 0.44, "work_function_eV": 5.5, "largest_move_of_a_slab_atom_Å": 0.12, "the_last_copy_is_bonded": "Al to 4 Mo", "the_last_copy's_wavenumbers_cm-1": "186 219 281 326 379 454", "structure_Å": "Al 0.01 7.71 2.18; F 1.36 7.73 3.48; Al 5.46 7.71 2.18; F 6.82 7.73 3.48; Al -1.59 4.85 2.21; F -0.21 4.89 3.45; Al 3.86 4.85 2.21; F 5.24 4.89 3.45; Al -1.11 10.29 2.17; F 0.22 10.53 3.46; Al 7.98 0.01 2.17; F 9.31 0.25 3.45; Al 10.69 0.29 2.21; F 12.01 -0.08 3.45; Al 5.24 0.29 2.21; F 6.56 -0.08 3.45; Al -2.72 7.71 2.20; F -1.35 7.69 3.48; Al 2.73 7.71 2.20; F 4.11 7.69 3.48; Al 1.82 2.57 2.06; F 1.81 2.58 3.75; Al 7.27 2.57 2.06; F 7.27 2.58 3.75; Al 1.12 5.13 2.18; F 2.54 5.22 3.45; Al 6.58 5.13 2.18; F 8.00 5.23 3.45"}}, {"copies": 16, "per_nm²": 14.3, "each_further_copy_eV": {"rev-vdW-DF2": -2.19, "r²SCAN+rVV10": -2.9, "optB88-vdW": -2.03, "RPBE": -1.52, "range": "1.38 eV, 64% of their mean size (0.87 eV without RPBE)", "signs": "agree"}, "mean_of_all_copies_eV": {"rev-vdW-DF2": -2.73, "r²SCAN+rVV10": -3.39, "optB88-vdW": -2.63, "RPBE": -2.27}, "in_rev-vdW-DF2": {"copies_by_their_bonds": {"Al to 3 Mo": 16}, "bonds_to_the_slab_Å": {"Al–Mo": "2.61 to 2.75"}, "to_the_nearest_other_copy_Å": "1.85", "contacts_of_bonding_length_between_copies": {"Al–F": 16, "Al–Al": 48}, "mean_bader_charge_e": 0.45, "work_function_eV": 5.15, "largest_move_of_a_slab_atom_Å": 0.09, "the_last_copy's_wavenumbers_cm-1": "177 228 288 318 393 448", "structure_Å": "Al 0.42 7.50 2.19; F 1.84 7.66 3.48; Al 5.87 7.50 2.19; F 7.29 7.66 3.48; Al -1.40 4.93 2.19; F 0.02 5.09 3.48; Al 4.06 4.93 2.19; F 5.47 5.09 3.48; Al 3.15 -0.21 2.19; F 4.56 -0.05 3.48; Al 8.60 -0.21 2.19; F 10.02 -0.05 3.48; Al 0.42 -0.21 2.19; F 1.84 -0.05 3.48; Al 5.87 -0.21 2.19; F 7.29 -0.05 3.48; Al -2.31 7.50 2.19; F -0.89 7.66 3.48; Al 3.15 7.50 2.19; F 4.56 7.66 3.48; Al 2.24 2.36 2.19; F 3.65 2.52 3.48; Al 7.69 2.36 2.19; F 9.11 2.52 3.48; Al 1.33 4.93 2.19; F 2.75 5.09 3.48; Al 6.78 4.93 2.19; F 8.20 5.09 3.48; Al 4.96 2.36 2.19; F 6.38 2.52 3.48; Al -0.49 2.36 2.19; F 0.93 2.52 3.48"}}], "denser_layers": "With 17 copies PET-MAD's relaxations left no such layer: a copy rose out of contact with the slab (18 starts); a copy broke up (14 starts). DFT didn't try that count. So the last row is where the search ended, and a real layer may saturate before or after it.", "unevenness": "In rev-vdW-DF2 these counts lie above patches of a thinner and a denser layer: 4 (0.34 eV a cell), 6 (0.60 eV a cell), 10 (0.29 eV a cell), 13 (0.52 eV a cell), 14 (0.30 eV a cell). Either the copies gather into islands, or the cell or the search missed a lower arrangement.", "whether_the_methods_agree_on_further_copies": {"margin_eV": 0.05, "on_each_member's_sign": {"agree": 9, "disagree": 0}, "on_each_pair's_order": {"agree": 33, "disagree": 1, "too_close_to_tell": 2}}, "run_times": ["a search for a fragment's layers with the learned potential PET-MAD (100 atoms): 1,232 s on 16 vCPUs (AMD EPYC).", "anneals by molecular dynamics, and relaxations with a learned potential, and not DFT, 9 runs (66 to 96 atoms): 77 to 111 s each on one shared H100.", "relaxations with a learned potential, and not DFT, 9 runs (66 to 96 atoms): 1 s each on one shared H100.", "rev-vdW-DF2 relaxation of a slab in our DFT code, 33 runs (64 to 96 atoms): 29 to 97 s each on 16 vCPUs (AMD EPYC).", "rev-vdW-DF2 single point on a slab in our DFT code, with a search for lower electronic states, 11 runs (64 to 96 atoms): 19 to 315 s each on 16 vCPUs (AMD EPYC).", "r²SCAN+rVV10 single point on a slab in our DFT code, with a search for lower electronic states, 10 runs (64 to 96 atoms): 103 to 168 s each on 16 vCPUs (AMD EPYC).", "optB88-vdW single point on a slab in our DFT code, with a search for lower electronic states, 10 runs (64 to 96 atoms): 37 to 66 s each on 16 vCPUs (AMD EPYC).", "RPBE single point on a slab in our DFT code, with a search for lower electronic states, 10 runs (64 to 96 atoms): 28 to 48 s each on 16 vCPUs (AMD EPYC).", "rev-vdW-DF2 force constants of an adsorbate by finite differences in our DFT code, 9 runs (66 to 96 atoms): 114 to 160 s each on 16 vCPUs (AMD EPYC)."]}